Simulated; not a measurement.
{"formula": "KNpVBr6", "space_group": "P-31c", "property": "relaxed structure and formation energy", "method": {"name": "r²SCAN+U (U = 1 eV on Np and 1 eV on V)", "program": "dft", "known_error": "On 18 oxides and halides of Np and Pu in our tests, each left out of the fit of its elements' energies, it missed measured formation enthalpies by 0.04 eV per atom on average, but, partly against estimated enthalpies, it put some halides 0.05 to 0.27 too low."}, "notes": ["A learned potential took the relaxation's first steps, and DFT finished it. No distortion of lower symmetry was looked for, except any that an order of spins or orbitals brings, so the crystal may be unstable against one.", "The values with spin–orbit coupling rest on a further run, with no atom moved and the spins started along c. All the others leave it out.", "The hull is built from a list of measured and predicted phases of these elements, in the same method. Most of those were relaxed by a learned potential and then loosely by DFT, which in a few left the potential's cell as it was.", "The energies of the metals with a U, and of O₂, F₂ and Cl₂, each have a shift that is fitted to measured formation enthalpies.", "In our tests on halides, partly against estimated enthalpies, the method favoured trivalent Np too much, by up to 0.25 eV per atom, which bears on the energy above the hull.", "The formation energy is relative to bcc K, Np's fitted energy, V's fitted energy and solid Br₂.", "Our list of phases has no other structure of this formula, so none was compared.", "The moments on neptunium are the spins alone, without the orbital moment, which opposes the spin and is usually as large or larger. The real moments on neptunium, and their order, may be quite different, or they may vanish.", "Neptunium has no stable isotope, so this crystal is radioactive.", "The formation energy isn't corrected for spin–orbit coupling.", "In our tests on five chlorides and bromides, the gap in r²SCAN with a U was up to 1.5 eV too narrow.", "r²SCAN+U can choose the wrong magnetic order, or give one to a crystal that really has none."], "caution": "Some of these results are doubtful; see the notes after them.", "structure": {"cell": {"a": 7.161, "c": 14.437}, "sites": [["K", "2b", 0, 0, 0], ["Np", "2c", "1/3", "2/3", 0.25], ["V", "2d", "2/3", "1/3", 0.25], ["Br", "12i", 0.0248, 0.3757, 0.6389]], "relaxed_in": "r²SCAN+U (U = 1 eV on Np and 1 eV on V)", "before_relaxation": {"source": "a calculated one from the Alexandria database", "space_group": "P-31c", "cell": {"a": 7.067, "c": 15.026}, "sites": [["K", "2b", 0, 0, 0], ["Np", "2c", "1/3", "2/3", 0.25], ["V", "2d", "2/3", "1/3", 0.25], ["Br", "12i", 0.0268, 0.3743, 0.6433]]}}, "values": {"formation_energy_eV_per_atom": -1.701, "energy_above_hull_meV_per_atom": 42, "band_gap_eV": 2.68, "gap_is_direct": false, "least_direct_gap_eV": 2.69, "density_g_per_cm3": 4.18, "volume_Å3_per_atom": 35.62, "magnetic_order": "ferromagnetic", "kind_of_order_is_decided_in_this_method": false, "net_moment_μB_per_formula_unit": 7.0, "band_gap_with_spin_orbit_eV": 2.74, "dimensions_of_bonding": 3, "is_polar": false, "nearest_neighbours_Å": {"V–Br": 2.68, "Np–Br": 2.91, "K–Br": 3.29}, "neighbours": {"K": "6 Br at 3.29 Å [KBr₆ octahedron, angles 87 to 93°]", "Np": "6 Br at 2.91 Å [NpBr₆ octahedron, angles 80 to 95°]", "V": "6 Br at 2.68 Å [VBr₆ octahedron, angles 88 to 95°]", "Br": "1 V at 2.68 Å, 1 Np at 2.91 Å and 1 K at 3.29 Å"}, "lowest_mixture_of_other_formulas": [{"formula": "K2NpBr5", "space_group": "Pnma", "share_of_atoms": 0.444, "formation_energy_eV_per_atom": -2.023, "structure_is_by_analogy": true}, {"formula": "VBr2", "space_group": "P-3m1", "share_of_atoms": 0.333, "formation_energy_eV_per_atom": -1.213, "structure_is_from": "the Materials Project"}, {"formula": "NpBr3", "space_group": "P6_3/m", "share_of_atoms": 0.222, "formation_energy_eV_per_atom": -1.975, "structure_is_from": "the Materials Project"}], "energy_above_that_mixture_meV_per_atom": 42}, "notes_on_the_results": {"notes": ["Through its 6 Br, Np shares edges with 3 V. Through its 6 Br, V shares edges with 3 Np. That count leaves out K.", "The magnetic order is undecided, since the lowest states are too close to rank with confidence.", "Occupations of the f and d shells' natural orbitals, out of 1 for each spin, with U = 1 eV on Np and 1 eV on V: Np, majority 1.00 × 4, 0.04 × 2, 0.01 and minority 0.03 × 3, 0.01 × 3, 0.00; V, majority 0.99 × 3, 0.16 × 2 and minority 0.12 × 2, 0.03 × 3. These 5f orbitals are found without spin–orbit coupling, which would mix them, so the real states are combinations of them.", "The electrons with a U may settle in several states, and this is the lowest that a search found in this cell.", "The band gap is indirect, from a point near k = (0.5, −0.22, 0.44) to Γ. Both edges of the gap belong to the majority spin. The least direct gap within one spin lies at a point near k = (0.44, −0.17, 0.44). Here k is in the reciprocal axes of the conventional cell."]}, "run_times": {"relaxation_and_ground_state": ["The learned potential PET-OMat, first guess at the structure, which DFT may not use (18 atoms): 10 s on 4 vCPUs (Intel Xeon).", "r²SCAN+U single point, 9 runs (18 atoms, spin-polarised): from 39 s (12 k-points, light settings) to 2.6 min (32 k-points) on 4 vCPUs (Intel Xeon), summing to 11 min.", "r²SCAN+U single point, 8 runs (36 atoms, 16 k-points, spin-polarised, light settings): 25 to 69 s each on 16 vCPUs, summing to 6.0 min.", "r²SCAN+U search for the lowest filling of the orbitals, 2 runs (18 atoms, 4 k-points, spin-polarised, light settings): 20 to 36 s each on 4 vCPUs (Intel Xeon).", "r²SCAN+U relaxation, 4 runs (18 atoms, spin-polarised): from 78 s (75 k-points, 2 steps) to 4.1 min (32 k-points, 10 steps) on 16 vCPUs (Intel Xeon), summing to 9.3 min.", "r²SCAN+U single point with band energies, 3 runs (18 atoms, spin-polarised): from 40 s (12 k-points, bands at 12 k-points) to 64 s (75 k-points, bands at 30 k-points) on 16 vCPUs (Intel Xeon), summing to 2.6 min.", "r²SCAN+U+SOC single point with band energies (18 atoms, 12 k-points, bands at 12 k-points): 2.4 min on 16 vCPUs (Intel Xeon).", "Together these used 6.2 vCPU-hours."]}}